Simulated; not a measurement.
{"material": "amorphous SiO₂/largely crystalline HfO₂ with an oxide layer of 75% Dy and 25% Ti", "family": "dipole layers between amorphous silica and largely crystalline hafnia", "design": {"dopant": "Dy", "codopant": "Ti", "share": 25}, "added_cations_1e14_per_cm2": {"Dy": 5.44, "Ti": 1.81}, "method": "Learned potentials made this structure. NEP89 quenched the two films, and PET-MAD relaxed them, and then, with every mass set to 25 u, melted the middle of the stack at 5000 K, held it at 3200 K for 4.5 ps, cooled it to 1400 K in 9 ps and then to 100 K, and relaxed it. r²SCAN in our DFT code at 500 eV (PAW, Γ point, dipole correction) then relaxed it for up to 12 steps, towards 0.12 eV/Å. Atoms tagged 0 stayed where the potentials put them, and those tagged 2 moved as one body. The undoped stacks' and crystalline oxides' values were calculated beforehand in our DFT code, with the same PAW files. A threshold shift is the vacuum step of a blank, which is the same stack with a layer of HfO₂, less this stack's. The learned potential is poor for open 4f shells, so it melted Y in place of Dy, and only the DFT relaxation tells the two apart. There Dy is trivalent, with its 4f electrons held in the core, so their levels are left out of the gap.", "check_against_measurements": "This method missed its check: for six elements, differences between mean shifts were 0.32 V off, where 0.25 was allowed and predicting no change gives 0.44. That supports a large change's direction, and not its size. The other quantities are unchecked. Measured with Dy alone, in other stacks: about −0.25 V from a 1 nm cap, of which an unknown share reached the interface (Van Elshocht et al., Journal of Vacuum Science and Technology B 27, 209, 2009). Measured with Ti alone, in other stacks: about +0.25 V for 1 nm of its oxide (Maeng et al., Applied Physics Letters 96, 082905, 2010).", "limits": "There is no silicon channel, gate metal or fixed charge, and the layer was put at the interface by hand. The potentials have no explicit long-range electrostatics. PET-MAD's energies favour large dipoles more than r²SCAN's do, so it probably exaggerates differences between layers. The slab's free faces can set its gap. The melt's height is fixed by an assumed volume for each oxide, which the added thickness mostly repeats.", "note": "This is one small glass. Its step scatters from glass to glass by 0.6 to 1.2 V, depending on the layer, so only the mean of many is a prediction. A state's shares are as our DFT code divides it among the atoms, and another division would give other shares.", "caution": "Some of these results are doubtful; see the notes after them.", "zero_of_the_shifts": "The blank only adds HfO₂ to HfO₂, which should shift nothing, yet its vacuum step lies 0.26 ± 0.05 V from that of the stack with no layer, for an unknown cause. So the zero of these shifts is unsure by about that much, and those from the blank were mostly more negative than the measured ones. This layer's mean shift is negative from the blank and positive from the stack with no layer, so the calculation doesn't show which way it moves a threshold.", "threshold_shift_of_all_cells_V": {"mean": -0.188, "standard_error": 0.069, "cells": 127, "mean_from_the_stack_with_no_layer": 0.077}, "r2SCAN": {"vacuum_step_hafnia_less_silica_eV": -1.863, "slab_gap_eV": 2.831, "highest_filled_state_shares": {"O": 0.96, "Si": 0.01, "Hf": 0.02, "Ti": 0.0, "Dy": 0.01}, "lowest_empty_state_shares": {"O": 0.22, "Si": 0.01, "Hf": 0.06, "Ti": 0.71, "Dy": 0.01}, "threshold_shift_V": 0.168, "largest_force_left_eV_per_angstrom": 0.107, "dopants": {"Dy": {"effective_coordination_number": 5.15, "oxygen_bond_angstrom": 2.244, "share_of_its_oxygens_on_Si": 0.42, "share_of_its_oxygens_on_Hf": 0.58}, "Ti": {"effective_coordination_number": 4.44, "oxygen_bond_angstrom": 1.882, "share_of_its_oxygens_on_Si": 0.4, "share_of_its_oxygens_on_Hf": 0.5}}, "Si_O_Si_bridges": 40, "oxygens_on_one_Si": 16, "O_O_bonds": 0}, "structure_from_the_learned_potentials": {"cell_angstrom": [10.5, 10.5, 29.0], "elements": "O O O O O Si Si O O O O O O O Si O O Si O O O Si Si Si Si O O Si O O O Si O Si O O O O O O O Si O O O Si O Si O O Si Si O O Si O Si O O Si Si O O O Si O Si O O Si O Si O O O O Hf Hf O Hf Hf O O O O O O O O Hf O O Hf Hf O Hf O Hf Hf O O O Hf O Hf Hf O Hf O Hf O O O O Hf O Hf Hf O Hf O Hf O Hf O O O O O O O O O O O O O O O Hf Hf Hf O O O O O Ti Dy O O O O O Dy O O Dy Dy O Dy O Ti O Dy", "tags": "000100001100000111100001011101001111100100100110101111101101001110011110211212212211111222212122211111211222112122121222111211122212112221212112111111111111111111111", "positions_angstrom": [[8.595, 2.858, 5.125], [7.49, 2.323, 7.436], [4.572, 2.184, 7.72], [0.517, 5.359, 14.245], [8.938, 7.068, 8.377], [7.246, 3.088, 6.026], [4.482, 1.883, 6.131], [7.182, 4.684, 6.309], [4.284, 1.165, 15.126], [6.046, 0.113, 9.058], [0.291, 10.341, 7.79], [3.583, 8.041, 5.673], [9.866, 8.601, 6.084], [5.073, 6.066, 6.238], [10.054, 2.414, 5.728], [0.086, 4.831, 11.785], [2.387, 3.826, 12.889], [5.058, 1.438, 9.093], [3.656, 0.763, 9.663], [5.875, 2.416, 5.446], [7.478, 7.368, 6.275], [3.532, 6.531, 6.277], [8.811, 2.454, 8.358], [0.721, 9.763, 13.996], [6.568, 6.095, 6.812], [8.303, 3.618, 9.392], [1.962, 9.319, 10.32], [3.978, 6.293, 15.409], [2.935, 6.519, 7.798], [3.21, 5.006, 9.994], [10.207, 0.818, 5.39], [3.209, 9.513, 6.261], [5.75, 2.611, 9.96], [0.589, 8.904, 11.03], [10.22, 0.378, 14.648], [0.039, 2.841, 13.517], [9.067, 1.156, 9.295], [2.65, 5.409, 5.464], [6.499, 6.269, 8.433], [7.613, 2.859, 11.791], [4.184, 0.282, 5.886], [2.167, 3.931, 6.005], [0.787, 5.665, 9.265], [8.343, 9.506, 7.902], [10.048, 2.59, 7.338], [7.708, 6.793, 9.452], [10.428, 7.523, 17.712], [9.527, 10.202, 8.8], [7.575, 4.803, 13.809], [0.786, 3.398, 5.301], [0.854, 4.204, 13.131], [9.666, 1.926, 14.525], [9.843, 9.316, 10.095], [4.514, 8.801, 10.102], [10.446, 5.942, 10.587], [2.064, 4.099, 7.639], [3.301, 9.677, 9.453], [0.531, 8.344, 14.688], [1.741, 9.798, 5.666], [7.019, 3.556, 10.468], [8.673, 8.107, 7.108], [3.147, 9.31, 7.863], [6.355, 4.992, 10.811], [0.198, 9.657, 12.43], [6.038, 9.418, 10.221], [3.262, 2.797, 5.6], [2.335, 5.307, 8.71], [7.076, 8.152, 10.071], [2.388, 10.117, 16.442], [2.752, 0.652, 15.295], [8.228, 1.621, 13.864], [0.245, 10.005, 6.2], [4.0, 2.733, 23.808], [2.725, 5.358, 19.362], [0.188, 6.227, 20.227], [1.558, 2.732, 23.869], [2.652, 1.877, 20.147], [2.707, 4.482, 23.443], [9.208, 7.981, 21.854], [9.795, 7.99, 19.506], [0.119, 6.231, 22.344], [9.248, 9.737, 23.804], [2.145, 8.339, 19.201], [0.801, 4.524, 17.163], [8.15, 9.491, 19.424], [9.293, 4.197, 18.71], [5.575, 2.375, 17.632], [9.248, 2.736, 23.807], [6.806, 2.734, 23.861], [2.706, 0.981, 23.442], [6.487, 0.984, 22.043], [7.181, 7.973, 17.458], [7.953, 4.483, 23.436], [7.911, 4.728, 19.954], [1.558, 9.73, 23.867], [0.121, 2.733, 22.338], [9.21, 0.99, 21.851], [0.494, 6.749, 15.96], [0.84, 4.56, 19.224], [5.497, 9.532, 20.25], [6.776, 2.748, 15.538], [2.346, 2.932, 18.416], [2.707, 7.98, 23.444], [0.686, 2.782, 20.314], [7.187, 7.823, 15.522], [5.369, 6.234, 22.334], [6.483, 4.484, 22.044], [7.954, 7.983, 23.436], [10.498, 1.468, 18.106], [7.686, 3.015, 17.366], [3.96, 0.984, 21.857], [8.952, 6.687, 15.488], [6.807, 6.234, 23.86], [4.0, 9.736, 23.814], [6.484, 7.997, 19.27], [3.958, 7.988, 21.857], [9.156, 0.763, 19.469], [7.956, 0.984, 23.434], [1.235, 0.983, 22.053], [0.122, 9.731, 22.338], [7.722, 1.009, 17.586], [3.411, 7.094, 19.965], [0.006, 9.822, 20.206], [5.369, 2.733, 22.335], [3.912, 5.686, 13.887], [5.401, 6.313, 20.246], [7.772, 2.346, 19.737], [1.233, 4.484, 22.057], [1.56, 6.231, 23.875], [4.003, 6.234, 23.811], [5.184, 10.194, 17.52], [6.808, 9.734, 23.862], [4.176, 4.879, 16.3], [7.865, 7.981, 13.465], [9.205, 4.49, 21.852], [3.956, 4.488, 21.854], [9.248, 6.233, 23.816], [3.182, 0.352, 19.208], [1.235, 7.978, 22.055], [6.087, 0.799, 16.151], [5.369, 9.734, 22.338], [3.352, 9.337, 17.952], [4.525, 7.698, 18.41], [6.485, 7.985, 22.045], [5.224, 3.3, 13.108], [9.584, 2.671, 15.985], [8.79, 6.153, 10.59], [0.831, 2.65, 17.017], [7.911, 10.046, 13.02], [6.386, 10.105, 11.618], [8.082, 6.723, 19.778], [5.314, 7.21, 15.472], [1.985, 2.104, 15.614], [6.96, 9.842, 15.081], [4.488, 4.194, 18.386], [0.479, 7.312, 11.343], [4.582, 2.67, 20.164], [9.027, 6.22, 13.308], [5.856, 0.984, 19.328], [2.586, 6.939, 15.978], [3.746, 3.471, 14.648], [6.708, 4.545, 18.396], [7.015, 3.189, 13.527], [2.192, 10.462, 13.931], [4.358, 4.91, 11.777]]}, "structure_after_r2SCAN": {"cell_angstrom": [10.5, 10.5, 29.0], "elements": "O O O O O Si Si O O O O O O O Si O O Si O O O Si Si Si Si O O Si O O O Si O Si O O O O O O O Si O O O Si O Si O O Si Si O O Si O Si O O Si Si O O O Si O Si O O Si O Si O O O O Hf Hf O Hf Hf O O O O O O O O Hf O O Hf Hf O Hf O Hf Hf O O O Hf O Hf Hf O Hf O Hf O O O O Hf O Hf Hf O Hf O Hf O Hf O O O O O O O O O O O O O O O Hf Hf Hf O O O O O Ti Dy O O O O O Dy O O Dy Dy O Dy O Ti O Dy", "tags": "000100001100000111100001011101001111100100100110101111101101001110011110211212212211111222212122211111211222112122121222111211122212112221212112111111111111111111111", "positions_angstrom": [[8.595, 2.858, 5.125], [7.49, 2.323, 7.436], [4.572, 2.184, 7.72], [0.821, 5.395, 14.129], [8.938, 7.068, 8.377], [7.246, 3.088, 6.026], [4.482, 1.883, 6.131], [7.182, 4.684, 6.309], [4.598, 1.23, 14.922], [6.069, 0.11, 9.037], [0.291, 10.341, 7.79], [3.583, 8.041, 5.673], [9.866, 8.601, 6.084], [5.073, 6.066, 6.238], [10.054, 2.414, 5.728], [0.274, 4.846, 11.701], [2.652, 3.88, 12.783], [5.089, 1.442, 9.084], [3.696, 0.764, 9.674], [5.875, 2.416, 5.446], [7.478, 7.368, 6.275], [3.532, 6.531, 6.277], [8.811, 2.454, 8.358], [0.958, 9.827, 13.911], [6.568, 6.095, 6.812], [8.359, 3.665, 9.338], [1.994, 9.307, 10.277], [4.283, 6.408, 15.277], [2.935, 6.519, 7.798], [3.207, 5.016, 9.995], [10.207, 0.818, 5.39], [3.209, 9.513, 6.261], [5.797, 2.63, 9.932], [0.631, 8.93, 11.002], [10.532, 0.452, 14.644], [0.331, 2.853, 13.394], [9.053, 1.155, 9.295], [2.65, 5.409, 5.464], [6.499, 6.269, 8.433], [7.735, 2.81, 11.676], [4.184, 0.282, 5.886], [2.167, 3.931, 6.005], [0.802, 5.734, 9.19], [8.343, 9.506, 7.902], [10.048, 2.59, 7.338], [7.713, 6.747, 9.469], [10.801, 7.568, 17.578], [9.527, 10.202, 8.8], [7.913, 4.884, 13.604], [0.786, 3.398, 5.301], [1.109, 4.231, 13.013], [9.951, 1.973, 14.424], [9.847, 9.348, 10.121], [4.55, 8.805, 10.093], [10.499, 5.96, 10.532], [2.064, 4.099, 7.639], [3.341, 9.683, 9.439], [0.828, 8.387, 14.562], [1.741, 9.798, 5.666], [7.089, 3.561, 10.409], [8.673, 8.107, 7.108], [3.147, 9.31, 7.863], [6.486, 5.03, 10.718], [0.315, 9.734, 12.387], [6.076, 9.413, 10.205], [3.262, 2.797, 5.6], [2.335, 5.307, 8.71], [7.098, 8.128, 10.078], [2.753, 10.182, 16.252], [3.068, 0.705, 15.08], [8.525, 1.672, 13.744], [0.245, 10.005, 6.2], [4.412, 2.856, 23.614], [3.108, 5.494, 19.15], [0.588, 6.34, 20.049], [1.971, 2.856, 23.674], [3.06, 2.004, 19.946], [3.12, 4.605, 23.249], [9.62, 8.105, 21.66], [10.166, 8.094, 19.346], [0.532, 6.354, 22.15], [9.661, 9.86, 23.61], [2.555, 8.499, 19.038], [1.179, 4.638, 16.95], [8.529, 9.575, 19.238], [9.69, 4.31, 18.531], [5.912, 2.5, 17.444], [9.66, 2.859, 23.612], [7.219, 2.857, 23.667], [3.119, 1.105, 23.248], [6.9, 1.108, 21.849], [7.551, 8.065, 17.29], [8.366, 4.607, 23.241], [8.31, 4.834, 19.776], [1.97, 9.853, 23.673], [0.533, 2.857, 22.144], [9.623, 1.113, 21.656], [0.826, 6.778, 15.835], [1.237, 4.694, 19.014], [5.883, 9.648, 20.065], [7.12, 2.869, 15.385], [2.715, 3.043, 18.2], [3.119, 8.104, 23.25], [1.112, 2.936, 20.124], [7.5, 7.927, 15.354], [5.782, 6.357, 22.14], [6.896, 4.608, 21.85], [8.367, 8.106, 23.242], [10.877, 1.55, 17.938], [8.079, 3.114, 17.2], [4.372, 1.108, 21.662], [9.262, 6.758, 15.371], [7.22, 6.358, 23.666], [4.413, 9.86, 23.62], [6.869, 8.103, 19.095], [4.371, 8.111, 21.663], [9.512, 0.844, 19.276], [8.369, 1.108, 23.24], [1.648, 1.106, 21.858], [0.535, 9.855, 22.143], [8.07, 1.113, 17.414], [3.79, 7.221, 19.781], [0.388, 9.94, 20.017], [5.782, 2.857, 22.141], [4.138, 5.794, 13.771], [5.779, 6.415, 20.051], [8.155, 2.456, 19.546], [1.646, 4.608, 21.863], [1.972, 6.354, 23.68], [4.415, 6.357, 23.616], [5.578, 10.307, 17.335], [7.22, 9.858, 23.668], [4.516, 4.999, 16.157], [8.187, 8.089, 13.338], [9.617, 4.613, 21.657], [4.368, 4.611, 21.66], [9.661, 6.356, 23.621], [3.637, 0.51, 18.991], [1.648, 8.101, 21.861], [6.417, 0.924, 15.952], [5.781, 9.858, 22.144], [3.754, 9.452, 17.759], [4.909, 7.812, 18.235], [6.898, 8.108, 21.851], [5.478, 3.433, 13.037], [9.895, 2.781, 15.856], [8.858, 6.14, 10.581], [1.208, 2.737, 16.859], [8.124, 10.136, 12.819], [6.453, 10.11, 11.588], [8.465, 6.827, 19.621], [5.621, 7.322, 15.308], [2.303, 2.157, 15.436], [7.26, 9.939, 14.913], [4.909, 4.349, 18.232], [0.499, 7.339, 11.33], [4.974, 2.807, 19.976], [9.373, 6.342, 13.219], [6.211, 1.11, 19.126], [2.907, 7.059, 15.866], [4.01, 3.574, 14.555], [7.11, 4.659, 18.227], [7.28, 3.284, 13.42], [2.434, 10.515, 13.751], [4.485, 4.99, 11.696]]}, "notes_on_the_results": {"known_limit": "Where our DFT code holds a lanthanide's 4f shell in the core, it uses pslibrary's PAW files with an added f projector. That projector was set by agreement with VASP, so a repeat in VASP isn't wholly independent. "}, "run_times": ["melt and quench of 2 cells with the learned potential PET-MAD, 64 runs (165 atoms): 1,990 to 5,839 s each on 4 vCPUs (AMD EPYC, Intel Xeon).", "r²SCAN relaxation in our DFT code, 128 runs (165 atoms): 114 to 1,464 s each on 16 vCPUs (AMD EPYC, Intel Xeon).", "HSE06 single point in our DFT code, 4 runs (165 atoms): 517 to 882 s each on 16 vCPUs (AMD EPYC)."]}